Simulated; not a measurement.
{"series": "Exchange of hydroxide, oxide or water for C₂H₄O₂, to give Sb(III) with n × acetate, at a net charge of 0", "what_changes": "the number of ligands, n", "about": "These values are gathered from the members' own records, and the series may have further members that aren't given here. A pair of members is compared in the methods that have both. The methods disagree on it if two put it in opposite orders, each by more than any stated margin, and it's otherwise too close to tell if one is within that margin. Signs are counted likewise. A percentage is null where the mean size is within the margin. Agreement between methods doesn't show that they're right.", "quantities": [{"quantity": "log₁₀ K of exchange, with 12 outer waters", "methods_and_checks": ["Single points in def2-TZVPD and SMD water, with any CCSD(T) in a local approximation (DLPNO) and near its basis limit, on B3LYP-D4's structures and vibrations of the lowest forms that a learned potential proposed, at 25 °C. Any CCSD(T) has ωB97M-V's outer waters. All methods share their arrangements, which scatter by about 6 kJ/mol a solute, so small differences between members may be chance. We found too few measured constants of this sort to check it. As a rough guide, this is the check of our binding constants. Against 553 binding constants that were measured, or follow from measured constants, ωB97M-V's values with 12 outer waters were 2.5 powers of ten off on average (50% of their mean size), with a mean error of +1.8."], "members": [{"member": "n = 1", "note": "[Sb(OH)₃] + C₂H₄O₂ ⇌ [Sb(C₂H₃O₂)(OH)₂(H₂O)].", "ωB97M-V": 1.2, "PBE0-D3(BJ)": -0.6, "r²SCAN-D4": -0.2}, {"member": "n = 2", "note": "[Sb(C₂H₃O₂)(OH)₂(H₂O)] + C₂H₄O₂ ⇌ [Sb(C₂H₃O₂)₂(OH)(H₂O)] + H₂O.", "ωB97M-V": 0.2, "PBE0-D3(BJ)": -0.6, "r²SCAN-D4": -0.6}], "agreement": {"margin": 0.5, "all methods": {"on_each_member's_sign": {"agree": 0, "disagree": 1, "too_close_to_tell": 1}, "on_each_pair's_order": {"agree": 0, "disagree": 0, "too_close_to_tell": 1}}, "PBE0-D3(BJ) against ωB97M-V": {"on_each_member's_sign": {"agree": 0, "disagree": 1, "too_close_to_tell": 1}, "on_each_pair's_order": {"agree": 0, "disagree": 0, "too_close_to_tell": 1}, "mean_difference": -1.3, "mean_absolute_difference_as_percent_of_the_mean_size": 185.7, "mean_absolute_difference_in_changes_between_members_as_percent_of_their_mean_size": 100.0}, "r²SCAN-D4 against ωB97M-V": {"on_each_member's_sign": {"agree": 0, "disagree": 0, "too_close_to_tell": 2}, "on_each_pair's_order": {"agree": 0, "disagree": 0, "too_close_to_tell": 1}, "mean_difference": -1.1, "mean_absolute_difference_as_percent_of_the_mean_size": 157.1, "mean_absolute_difference_in_changes_between_members_as_percent_of_their_mean_size": 60.0}}}, {"quantity": "log₁₀ K of exchange, with no outer waters", "methods_and_checks": ["Single points in def2-TZVPD and SMD water, with any CCSD(T) in a local approximation (DLPNO) and near its basis limit, on B3LYP-D4's structures and vibrations of the lowest forms that a learned potential proposed, at 25 °C. Each species' form was chosen by ωB97M-V, allowing for outer waters, and so needn't be its lowest without them, or in another method. We found too few measured constants of this sort to check it. As a rough guide, this is the check of our binding constants. Against 553 binding constants that were measured, or follow from measured constants, ωB97M-V's values with no outer waters were 9.3 powers of ten off on average (185% of their mean size), with a mean error of +9.3."], "members": [{"member": "n = 1", "note": "[Sb(OH)₃] + C₂H₄O₂ ⇌ [Sb(C₂H₃O₂)(OH)₂(H₂O)].", "ωB97M-V": -1.7, "PBE0-D3(BJ)": -1.8, "r²SCAN-D4": -1.4, "LC-ωPBE-D3(BJ)": -2.1, "CCSD(T)": -2.7}, {"member": "n = 2", "note": "[Sb(C₂H₃O₂)(OH)₂(H₂O)] + C₂H₄O₂ ⇌ [Sb(C₂H₃O₂)₂(OH)(H₂O)] + H₂O.", "ωB97M-V": -2.0, "PBE0-D3(BJ)": -1.5, "r²SCAN-D4": -1.5, "LC-ωPBE-D3(BJ)": -2.1, "CCSD(T)": -2.3}], "agreement": {"margin": 0.5, "all methods": {"on_each_member's_sign": {"agree": 2, "disagree": 0}, "on_each_pair's_order": {"agree": 0, "disagree": 0, "too_close_to_tell": 1}}, "PBE0-D3(BJ) against ωB97M-V": {"on_each_member's_sign": {"agree": 2, "disagree": 0}, "on_each_pair's_order": {"agree": 0, "disagree": 0, "too_close_to_tell": 1}, "mean_difference": 0.2, "mean_absolute_difference_as_percent_of_the_mean_size": 16.2, "mean_absolute_difference_in_changes_between_members_as_percent_of_their_mean_size": null}, "r²SCAN-D4 against ωB97M-V": {"on_each_member's_sign": {"agree": 2, "disagree": 0}, "on_each_pair's_order": {"agree": 0, "disagree": 0, "too_close_to_tell": 1}, "mean_difference": 0.4, "mean_absolute_difference_as_percent_of_the_mean_size": 21.6, "mean_absolute_difference_in_changes_between_members_as_percent_of_their_mean_size": null}, "LC-ωPBE-D3(BJ) against ωB97M-V": {"on_each_member's_sign": {"agree": 2, "disagree": 0}, "on_each_pair's_order": {"agree": 0, "disagree": 0, "too_close_to_tell": 1}, "mean_difference": -0.25, "mean_absolute_difference_as_percent_of_the_mean_size": 13.5, "mean_absolute_difference_in_changes_between_members_as_percent_of_their_mean_size": null}, "CCSD(T) against ωB97M-V": {"on_each_member's_sign": {"agree": 2, "disagree": 0}, "on_each_pair's_order": {"agree": 0, "disagree": 0, "too_close_to_tell": 1}, "mean_difference": -0.65, "mean_absolute_difference_as_percent_of_the_mean_size": 35.1, "mean_absolute_difference_in_changes_between_members_as_percent_of_their_mean_size": null}}}, {"quantity": "the product's shortest bond from the centre to that ligand, in Å", "methods_and_checks": ["B3LYP-D4 in C-PCM water, with no outer waters. Each species' form was chosen by ωB97M-V, allowing for outer waters, and so needn't be its lowest without them, or in another method."], "members": [{"member": "n = 1", "note": "In [Sb(C₂H₃O₂)(OH)₂(H₂O)].", "B3LYP-D4": 2.149}, {"member": "n = 2", "note": "In [Sb(C₂H₃O₂)₂(OH)(H₂O)].", "B3LYP-D4": 2.104}]}]}